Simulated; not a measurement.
{"formula": "Sc2Pt4GaAl", "space_group": "P-3m1", "property": "surface energy and work function", "of": {"face": "(1 0 -1 1)", "termination": "half a plane of Al, with Sc at 0.28 Å beneath it as cut"}, "method": {"name": "r²SCAN on a slab", "program": "dft", "known_error": "In our r²SCAN tests, work functions were 0.2 eV too low on average and up to 0.7 (37 faces of 16 crystals), and five elements' mean surface energies within 21% of measurement; compounds' are untested."}, "notes": ["The surface stress is rough: in our test on one face of a metal, it went from 0.8 to 1.9 N/m with the mesh and the thickness.", "The cut leaves half of one plane on each side, and a face that ends in a whole plane can have very different values.", "The cut breaks 14.9 Sc–Pt (2.81 to 2.96 Å), 10.0 Sc–Ga (3.27 Å), 7.5 Pt–Al (2.57 Å), 7.5 Pt–Pt (2.90 to 2.91 Å), 7.5 Sc–Al (3.29 Å) and 5.0 Pt–Ga (2.58 Å) bonds per nm², for the two new faces together.", "The slab is bare and stoichiometric. A learned potential (PET-OMat) chose its cut and starting positions, from which r²SCAN relaxed it. A reconstruction may have been missed, and no other thickness was tried.", "The values leave out spin–orbit coupling."], "values": {"surface_energy_J_per_m2": 1.65, "work_function_eV": 3.62, "tensile_surface_stress_averaged_over_directions_N_per_m": 0.4, "outer_atoms_move_out_from_slab_middle_A": {"Al": -0.26}}, "structure": {"cell": {"a": 4.247, "c": 8.71}, "sites": [["Sc", "2d", "1/3", "2/3", 0.2489], ["Pt", "2d", "1/3", "2/3", 0.5886], ["Pt", "2d", "1/3", "2/3", 0.9096], ["Ga", "1a", 0, 0, 0], ["Al", "1b", 0, 0, 0.5]], "relaxed_in": "r²SCAN", "starting_structure": "a calculated one from the Open Quantum Materials Database", "slab": {"atoms": 64, "thickness_A": 13.6, "surface_cell": {"a": 4.25, "b": 18.91, "gamma": 90.0}}}, "ground_state": {"method": "r²SCAN", "program": "dft", "energy_above_hull_meV_per_atom": 15, "magnetic_order": "none"}, "notes_on_the_results": {"notes": ["Another cut of this face gives 1.66 J/m², as the mean of its two sides."]}, "run_times": {"this_property": ["The learned potential PET-OMat, first guess at the structure, which DFT may not use (8 atoms): 6 s on 4 vCPUs (Intel Xeon).", "The learned potential PET-OMat, screening and relaxations of candidate slabs, 4 runs (at most 112 atoms): from 23 s (1 face) to 3.9 min (12 faces) on 16 vCPUs, summing to 6.2 min.", "r²SCAN relaxation in a fixed cell, 7 runs (cell with vacuum): from 23 s (16 atoms, 81 k-points, 4 steps) to 3.4 min (48 atoms, 25 k-points, 5 steps) on 16 vCPUs, summing to 12 min.", "r²SCAN single point, 13 runs: from 10 s (16 atoms, 169 k-points, cell with vacuum) to 3.2 min (48 atoms, 52 k-points, cell with vacuum) on 16 vCPUs, summing to 16 min.", "r²SCAN single point (8 atoms, 1,352 k-points): 31 s on 4 vCPUs (Intel Xeon).", "Together these used 9.3 vCPU-hours.", "These runs were for 7 cuts of its faces together."]}}